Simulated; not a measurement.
{"formula": "La2MgZnS5", "space_group": "Cmc2_1", "property": "Seebeck coefficient against doping and temperature", "of": {"carriers": "electrons"}, "method": {"name": "Boltzmann equation at a constant relaxation time, on HSE06's bands with spin–orbit coupling, as our own script fitted them to its levels and r²SCAN's", "program": "The DFT code and BoltzTraP2 26.3.1", "known_error": "In our only tests with gaps over 1 eV in r²SCAN, on three oxides and TiCoSb, whose gaps reach 2.2 eV, it fell short of all 14 measured coefficients, typically by a third. Our checks add no k-points between the lines that a note describes, so a value can occasionally be off by several times what they show, above all where many bands cross near an edge, as in a supercell."}, "notes": ["Each mass is that of one parabolic band with as many electrons and the same conductivity or Seebeck coefficient.", "The values without an axis are for grains of all orientations side by side.", "While one sign of carrier conducts, the coefficient depends on how the relaxation time changes with energy, and not on its length. The second set of values has scattering in proportion to the density of states, which in doped crystals missed measurements by more, nearly always falling short, and sometimes had the wrong sign.", "The highest power factor is sought among the dopings of 10¹⁷ to 10²¹ per cm³ that give the coefficient the carriers' own sign, and leave the Fermi level within 0.5 eV of the gap.", "Doping only moves the Fermi level in the static crystal's bands, which is crude at 10²¹ per cm³. Phonon drag and polarons are left out, and whether the crystal can be so doped or so heated isn't calculated.", "The remaining notes are on the crystal's structure and ground state.", "The gap in r²SCAN is typically 20 to 30% too narrow, by our tests."], "structure": {"cell": {"a": 3.962, "b": 16.786, "c": 11.634}, "sites": [["La", "4a", 0, 0.1153, 0], ["La", "4a", 0, 0.1325, 0.3841], ["Mg", "4a", 0, 0.2045, 0.6759], ["Zn", "4a", 0, 0.4448, 0.2333], ["S", "4a", 0, 0.0493, 0.6332], ["S", "4a", 0, 0.2888, 0.0263], ["S", "4a", 0, 0.3123, 0.3279], ["S", "4a", 0, 0.3547, 0.687], ["S", "4a", 0, 0.4968, 0.9119]], "relaxed_in": "r²SCAN", "starting_structure": "a calculated one from the Alexandria database"}, "values": {"net_doping_per_cm3": [1e+18, 1e+19, 1e+20, 1e+21], "seebeck_coefficient_microvolt_per_K": {"300 K": [-436, -245, -90, null], "600 K": [-530, -334, -153, -34], "900 K": [-582, -385, -195, -51]}, "seebeck_coefficient_with_scattering_by_density_of_states_microvolt_per_K": {"300 K": [-384, -197, -63, null], "600 K": [-481, -286, -115, -8], "900 K": [-534, -337, -152, -17]}, "seebeck_coefficient_by_axis_microvolt_per_K": {"a": {"300 K": [-434, -243, -91, null], "600 K": [-532, -336, -156, -41], "900 K": [-587, -390, -201, -63]}, "b": {"300 K": [-444, -251, -90, null], "600 K": [-529, -332, -145, -15], "900 K": [-569, -371, -177, -26]}, "c": {"300 K": [-436, -244, -88, null], "600 K": [-529, -333, -152, null], "900 K": [-582, -384, -195, null]}}, "conductivity_over_relaxation_time_1e18_per_ohm_m_s": {"300 K": [0.047, 0.46, 4.4, null], "600 K": [0.045, 0.45, 4.4, 34], "900 K": [0.043, 0.43, 4.3, 34]}, "conductivity_over_relaxation_time_by_axis_1e18_per_ohm_m_s": {"a": {"300 K": [0.065, 0.63, 6.1, null], "600 K": [0.062, 0.62, 6.1, 56], "900 K": [0.061, 0.61, 6.0, 55]}, "b": {"300 K": [0.022, 0.22, 2.2, null], "600 K": [0.022, 0.22, 2.1, 8.7], "900 K": [0.02, 0.2, 1.9, 8.9]}, "c": {"300 K": [0.053, 0.53, 5.0, null], "600 K": [0.051, 0.51, 4.9, null], "900 K": [0.049, 0.49, 4.8, null]}}, "undoped_seebeck_coefficient_microvolt_per_K": {"900 K": -460}, "undoped_seebeck_coefficient_with_scattering_by_density_of_states_microvolt_per_K": {"900 K": -901}, "undoped_seebeck_coefficient_by_axis_microvolt_per_K": {"a": {"900 K": -633}, "b": {"900 K": -21}, "c": {"900 K": null}}, "undoped_conductivity_over_relaxation_time_1e18_per_ohm_m_s": {"900 K": 2e-05}, "undoped_conductivity_over_relaxation_time_by_axis_1e18_per_ohm_m_s": {"a": {"900 K": 2.5e-05}, "b": {"900 K": 1.2e-05}, "c": {"900 K": 2.2e-05}}, "undoped_carriers_of_each_sign_per_cm3": {"900 K": 310000000000000.0}, "fermi_level_above_the_conduction_band_bottom_eV": {"300 K": [-0.06, 0.0, 0.11, null], "600 K": [-0.19, -0.06, 0.09, 0.5], "900 K": [-0.33, -0.15, 0.06, 0.49]}, "conductivity_mass_in_electron_masses": {"300 K": [0.61, 0.61, 0.64, null], "600 K": [0.63, 0.63, 0.64, 0.82], "900 K": [0.65, 0.65, 0.66, 0.84]}, "seebeck_mass_in_electron_masses": {"300 K": [0.64, 0.65, 0.69, null], "600 K": [0.67, 0.67, 0.67, 0.57], "900 K": [0.66, 0.66, 0.66, 0.57]}, "highest_power_factor_over_relaxation_time_1e10_W_per_m_K2_s": {"300 K": 3.7, "600 K": 10, "900 K": 17}, "doping_at_that_power_factor_per_cm3": {"300 K": 5e+19, "600 K": 1e+20, "900 K": 2e+20}, "seebeck_coefficient_at_that_power_factor_microvolt_per_K": {"300 K": -126, "600 K": -137, "900 K": -149}, "gap_of_these_bands_eV": 2.0}, "ground_state": {"method": "r²SCAN", "program": "dft", "energy_above_hull_meV_per_atom": 15, "magnetic_order": "none"}, "notes_on_the_results": {"notes": ["The bands are r²SCAN's, corrected by a fit to HSE06's own levels at 48 k-points. Near the edges the fit misses a point that is left out of it by about 4 meV, on average.", "The bands have a gap of 2.00 eV, against a gap of 1.55 eV in r²SCAN with spin–orbit coupling. HSE06 places f bands only roughly, so these results would be unreliable if the narrow f bands of La lay near a band edge, which this calculation doesn't tell.", "Within 0.3 eV of their bottom, the conduction bands have minima at the zone-boundary point k = (0, 1, 0) (one valley). Here k is in the reciprocal axes of the conventional cell. Valleys with a barrier of under 15 meV between them count as one. Where two bands cross, the interpolation can make the crossing look like a valley.", "The sums count the calculated bands' states within 1.2 eV of the band edges, with BoltzTraP2's limit on the Fermi function's argument (fd._FD_XMAX) set to 60. For the second set, our script finds the mean squared velocity at each energy in bins of 0.005 meV, on up to eight randomly shifted k-meshes.", "BoltzTraP2 interpolated the bands from 243 k-points that symmetry leaves distinct, and misses further points near the edges by about 2 meV. The crystal's lattice planes lie up to 11.6 Å apart, so each k-point near a band edge was put on a line of 12 across the zone, at right angles to those planes. As a check, the sums were repeated with lines of half as many, and with a Fourier series that is smoother from one line to the next, each time with other random shifts. That changes the given tables of Seebeck coefficients and conductivities by 5% or less, with a coefficient's size taken as at least 86 μV/K and at most 500. Any that it changes by over 5%, or doesn't give, is null, as is an axis's coefficient wherever its conductivity is. So is any mass or power factor that rests on one, or itself changes by over 10%, or whose best doping isn't settled.", "The undoped values hang on the gap, and the coefficient above all on the assumption that electrons and holes have the same relaxation time. At 900 K they hold only for a perfect crystal, since a real one's defects can outnumber so few carriers. At 300 and 600 K so few carriers cross the gap that they aren't given.", "A Seebeck coefficient is also null where the Fermi level would lie over 0.5 eV beyond the gap, which wasn't calculated."]}, "run_times": {"this_property": ["r²SCAN+SOC single point with band energies, 5 runs (18 atoms, 24 k-points): from 24 s (bands at 18 k-points) to 1.7 min (bands at 83 k-points) on 16 vCPUs (Intel Xeon), summing to 4.0 min.", "Gaussian-process model of a hybrid's correction to the bands, 4 runs: 1 to 2 s each on 4 vCPUs (Intel Xeon), summing to 6 s.", "HSE06+SOC single point with band energies, 3 runs (18 atoms, 10 k-points, light settings): from 2.9 min (bands at 12 k-points) to 5.5 min (bands at 18 k-points) on 32 vCPUs, summing to 12 min.", "r²SCAN+SOC single point with band energies, 2 runs (18 atoms, 24 k-points, bands at 67 k-points): 88 s to 3.5 min each on 16 vCPUs (Intel Xeon).", "BoltzTraP2, band interpolation and Boltzmann transport, 3 runs (18 atoms, 22 bands): from 14 s (172 irreducible k-points) to 15 s (243 irreducible k-points) on 4 vCPUs, summing to 43 s.", "BoltzTraP2, band interpolation and search for valleys (18 atoms, 22 bands, 115 irreducible k-points): 3 s on 4 vCPUs (Intel Xeon).", "Together these used 9.0 vCPU-hours."]}}